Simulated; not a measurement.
{"formula": "KAg2PuCl6", "space_group": "R-3", "property": "relaxed structure and formation energy", "method": {"name": "r²SCAN+rVV10", "program": "dft", "known_error": "On compounds of Pa to Cm in our tests, with or without rVV10, it missed over 50 measured formation enthalpies by 0.07 to 0.08 eV per atom and 147 volumes by 2.2% on average."}, "notes": ["A learned potential took the relaxation's first steps, and DFT finished it. No distortion of lower symmetry was looked for, except any that an order of spins or orbitals brings, so the crystal may be unstable against one.", "The values with spin–orbit coupling rest on a further run, with no atom moved and the spins started along c. All the others leave it out. With Pa to Cm we haven't tested the coupling's effect on the formation energy against measurement, and it can differ much between functionals and between programs.", "The hull is built from a list of measured and predicted phases of these elements, in the same method. Most of those were relaxed by a learned potential and then loosely by DFT, which in a few left the potential's cell as it was.", "In our tests the cohesive energies of 22 transition metals missed by 0.4 eV per atom on average, and a compound carries its elements' errors in proportion.", "In our tests the cohesive energies of Th to Cm missed by up to 1 eV per atom.", "The density takes Pu's mass number as 244.", "The formation energy is relative to bcc K, fcc Ag, distorted δ-Pu (not its usual form, antiferromagnetic in r²SCAN+rVV10, unlike the real metal) and Cl₂ molecules.", "Our list of phases has no other structure of this formula, so none was compared.", "A partly filled 5f shell has several states in r²SCAN, and a calculation can end in one that is up to 0.1 eV per atom above the lowest, with another gap and another ranking of the magnetic orders.", "The moments on plutonium are the spins alone, without the orbital moment, which opposes the spin and is usually as large or larger. The real moments on plutonium, and their order, may be quite different, or they may vanish. With five 5f electrons plutonium's real moment is about 1 μB at most, and with six it is zero, so a larger spin here doesn't mean a larger real moment.", "Plutonium has no stable isotope, so this crystal is radioactive.", "With spin–orbit coupling a gap in r²SCAN+rVV10 is usually too narrow, so it needn't be nearer the real one than the gap without.", "r²SCAN+rVV10 can choose the wrong magnetic order, or give one to a crystal that really has none."], "caution": "Some of these results are doubtful; see the notes after them.", "structure": {"cell": {"a": 7.058, "c": 19.591}, "sites": [["K", "3a", 0, 0, 0], ["Ag", "6c", 0, 0, 0.3194], ["Pu", "3b", 0, 0, 0.5], ["Cl", "18f", 0.0151, 0.3755, 0.0818]], "relaxed_in": "r²SCAN+rVV10", "before_relaxation": {"source": "a calculated one from the Alexandria database", "space_group": "R3", "cell": {"a": 7.315, "c": 19.698}, "sites": [["K", "3a", 0, 0, 0], ["Ag", "3a", 0, 0, 0.254], ["Ag", "3a", 0, 0, 0.6973], ["Pu", "3a", 0, 0, 0.4941], ["Cl", "9b", 0.0161, 0.6477, 0.0858], ["Cl", "9b", 0.0556, 0.3708, 0.253]]}}, "values": {"formation_energy_eV_per_atom": -1.685, "energy_above_hull_meV_per_atom": 71, "cohesive_energy_eV_per_atom": 3.57, "band_gap_eV": 1.08, "gap_is_direct": true, "least_direct_gap_eV": 1.08, "density_g_per_cm3": 4.19, "volume_Å3_per_atom": 28.17, "magnetic_order": "ferromagnetic", "kind_of_order_is_decided_in_this_method": false, "net_moment_μB_per_formula_unit": 5.0, "formation_energy_with_spin_orbit_eV_per_atom": -1.671, "band_gap_with_spin_orbit_eV": 0.93, "dimensions_of_bonding": 3, "is_polar": false, "nearest_neighbours_Å": {"Ag–Cl": 2.68, "Pu–Cl": 2.72, "K–Cl": 3.05}, "neighbours": {"K": "6 Cl at 3.05 Å [KCl₆ octahedron, angles 85 to 95°]", "Ag": "6 Cl (3 at 2.68 and 3 at 2.86 Å) [AgCl₆ octahedron, angles 82 to 97°]", "Pu": "6 Cl at 2.72 Å [PuCl₆ octahedron, angles 87 to 93°]", "Cl": "2 Ag at 2.68 and 2.86 Å, 1 Pu at 2.72 Å and 1 K at 3.05 Å"}, "shortest_distances_of_other_pairs_Å": {"Ag–Pu": 3.54}, "lowest_mixture_of_other_formulas": [{"formula": "AgCl", "space_group": "Fm-3m", "share_of_atoms": 0.4, "formation_energy_eV_per_atom": -0.673, "structure_is_from": "the Materials Project"}, {"formula": "K2PuCl5", "space_group": "Pnma", "share_of_atoms": 0.4, "formation_energy_eV_per_atom": -2.459, "structure_is_from": "the Materials Project"}, {"formula": "PuCl3", "space_group": "P6_3/m", "share_of_atoms": 0.2, "formation_energy_eV_per_atom": -2.514, "structure_is_from": "the Materials Project"}], "energy_above_that_mixture_meV_per_atom": 71}, "notes_on_the_results": {"notes": ["The crystal's relaxation moved far from the starting structure.", "The crystal's relaxation began in space group R3 with 10 atoms in the primitive cell, and ended within 0.03 Å of the higher symmetry of space group R-3.", "Through its 6 Cl, Ag shares a face with 1 Pu, edges with 3 Ag, and corners with 3 Pu. Through its 6 Cl, Pu shares faces with 2 Ag, and corners with 6 Ag. That count leaves out K.", "The magnetic order is undecided, since the lowest states are too close to rank with confidence.", "A distortion to a lower symmetry strains the crystal by up to 0.5% and shifts atoms by up to 0.01 Å, which is averaged out in the structure that is given. Before that averaging, Pu has 6 Cl (2 at 2.71, 2 at 2.72 and 2 at 2.74 Å).", "The band gap is direct, at the zone-boundary point k = (0.5, 0, 0.5). Both edges of the gap belong to the majority spin. The conduction bands are as low at a point near k = (0.14, 0.27, 0.46), to within 0.01 eV. r²SCAN puts the filled 5f levels of plutonium too high and the empty ones too low, so the real gap may be much wider than r²SCAN's, as it was by 1.5 to 2 eV in our tests of three dioxides. Here k is in the reciprocal axes of the conventional cell."]}, "run_times": {"relaxation_and_ground_state": ["The learned potential PET-OMat, first guess at the structure, which DFT may not use (10 atoms): 9 s on 4 vCPUs (AMD EPYC).", "r²SCAN+rVV10 single point, 2 runs (10 atoms, spin-polarised): 40 s (4×4×4 k-mesh, light settings) and 3.6 min (50 k-points) on 4 vCPUs (Intel Xeon).", "r²SCAN+rVV10 single point, 7 runs (spin-polarised): from 32 s to 5.5 min (both of those: 20 atoms, 32 k-points, light settings) on 16 vCPUs, summing to 16 min.", "r²SCAN+rVV10 relaxation, 8 runs (spin-polarised): from 87 s (10 atoms, 4×4×4 k-mesh, 6 steps) to 17 min (20 atoms, 18 k-points, 14 steps) on 16 vCPUs, summing to 62 min.", "r²SCAN+rVV10 single point with band energies, 3 runs (10 atoms, spin-polarised): from 81 s (3×3×3 k-mesh, bands at 19 k-points) to 4.8 min (168 k-points, bands at 115 k-points) on 16 vCPUs, summing to 9.1 min.", "r²SCAN+rVV10+SOC single point with band energies, 2 runs (10 atoms, 3×3×3 k-mesh): 2.9 min (bands at 19 k-points) and 4.8 min (with a search for the band edges over many further k-points) on 16 vCPUs (AMD EPYC).", "Together these used 26 vCPU-hours."]}}